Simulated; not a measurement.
{"formula": "YIrSi", "space_group": "Pnma", "property": "optical response and colour of a metal", "method": {"name": "r²SCAN", "program": "our DFT code", "known_error": "In our tests on 21 metals, its reflectance near 633 nm missed the measured one by 4 percentage points in the median, but by 19 to 28 in copper, TiN and AuAl₂, and in an earlier test by 38 in VN."}, "notes": ["The spectrum is that of independent particles, without local fields or spin–orbit coupling. The free electrons' damping isn't calculated, but taken as 0.1 eV. The transitions between bands are smeared by 0.1 eV, and their lifetimes, which would smooth peaks and dips, are left out.", "A reflectance is a flat surface's at normal incidence, and the colour is that of its mirror reflection in daylight. They and ε are means over polarisations. The film is free-standing and has that mean ε, and the sunlight is AM1.5G. The sphere is far smaller than the wavelength, and a value for a range is a mean over photon energy.", "The lowest plasmon is taken as the first energy at which ε₁ rises through zero with an ε₂ under 2, or under 5 if that zero is sharp. The strongest peak of energy loss can lie far higher. Over 8 eV ε₁ often grazes zero, so the plasmon can be many eV wide, and another zero could have counted. Its energy hasn't been tested against measurement."], "structure": {"cell": {"a": 6.855, "b": 4.223, "c": 7.424}, "sites": [["Y", "4c", 0.0012, 0.25, 0.1876], ["Ir", "4c", 0.1558, 0.25, 0.5665], ["Si", "4c", 0.3001, 0.25, 0.8913]], "relaxed_in": "r²SCAN", "starting_structure": "a calculated one from the Materials Project"}, "values": {"unscreened_plasma_energy_of_free_electrons_eV": 2.63, "least_unscreened_plasma_energy_over_polarisations_eV": 2.13, "polarisation_of_plasmon_and_onset": "along b", "lowest_plasmon_eV": 17.96, "interband_onset_eV": null, "reflectance_percent": {"450 nm": 41, "550 nm": 41, "633 nm": 41, "650 nm": 41}, "permittivity_at_633_nm": {"ε1": 7.2, "ε2": 13}, "interband_ε2": {"0.5 eV": 28, "0.75 eV": 20, "1 eV": 22, "1.25 eV": 21, "1.5 eV": 20, "2 eV": 13, "3 eV": 13, "5 eV": 8.4}, "colour_CIELAB": {"L*": 71, "a*": -2, "b*": 0, "C*": 2}, "sunlight_absorbed_by_an_opaque_piece_percent": 54, "daylight_through_a_10_nm_film_percent": 31, "width_of_hyperbolic_range_eV": 0.0, "absorption_of_a_small_sphere_in_water_um2_per_um3": {"400 to 700 nm": 12, "700 to 1350 nm": 5.5}, "mean_interband_ε2_from_800_to_2500_nm": 22}, "ground_state": {"method": "r²SCAN", "program": "our DFT code", "energy_above_hull_meV_per_atom": 0, "magnetic_order": "none"}, "notes_on_the_results": {"notes": ["The free electrons' plasma energy is 2.63 eV (2.1 along a, 3.0 along b and 2.7 along c). The plasmon is given for light polarised along b, where the crystal conducts best. That polarisation's ε₁ first rises through zero at 0.61 eV, but with an ε₂ of 23 that is too damped to count as a plasmon. The lowest zero that is sharp, or has little loss, is the plasmon at 17.96 eV.", "Up to 8 eV, the mean ε₂ of the transitions between bands has local peaks of 29 at 0.5 eV and 24 at 1.1 eV. For light polarised along b, the ε₂ of the transitions between bands is already over 1 at 0.3 eV, the lowest energy that is looked at, so no onset is given. A clear window, in which it stays under 1 just above the plasmon, is looked for only where the plasmon lies under 5 eV.", "At 633 nm, depending on the polarisation, it reflects 40% along a, 42% along b and 39% along c, a contrast of 3 points.", "The absorption of a small sphere of it in water has no strong, clear peak between 0.5 and 5 eV, but rises to 50 μm² per μm³ by 5 eV. The sphere's plasmon needs ε₁ near −3.5 and a small ε₂.", "From 6.52 eV to 7.78 eV, ε₁ is negative for one polarisation and positive for another, and that is the widest of several such stretches. But to count as hyperbolic it has to be larger in size than ε₂ in both, and no such range is 0.05 eV wide. Within that stretch it comes nearest at 7.07 eV, where ε is −0.63 + 7.0i along a, 0.13 + 7.3i along b and 0.65 + 7.3i along c.", "The remaining notes are on the crystal's structure and ground state.", "An estimate puts this formula's other structure higher. It rests on a stored DFT result in ABINIT's r²SCAN, shifted by a fit to the scale of our DFT code's r²SCAN. Only the shift depends on a structure that a learned potential relaxed."]}, "run_times": {"this_property": ["Our DFT code, r²SCAN single point with independent-particle optics (12 atoms, 300 k-points, 104 empty bands): 18 min on 4 vCPUs (AMD EPYC)."]}}